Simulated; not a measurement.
{"formula": "GaMoO4", "space_group": "I4_1md", "property": "lattice thermal conductivity", "of": {"temperature_K": 300}, "method": {"name": "the phonons' Boltzmann equation with three-phonon, four-phonon and isotope scattering but none by spins, and wave-like tunnelling between branches, on forces from r²SCAN+U", "program": "The DFT code, phono3py 4.13 and FourPhonon 1.3, with our own scripts for the force constants", "known_error": "In our test of r²SCAN near 300 K on 44 crystals that are bonded in three dimensions, it lay typically 13% above single crystals' measured values and 50% above polycrystals', and one in ten was off by a factor of 2. None of those was a metal or a magnet, or held hydrogen."}, "notes": ["The crystal is taken as perfectly ordered, and any mixing of its elements on one kind of site, as in a solid solution, would usually lower the conductivity, and greatly if their masses differ widely.", "The conductivity is a mean over directions, for the perfect lattice as it is at 0 K, whether or not that survives to this temperature.", "The force constants were fitted to the forces in 118 randomly displaced supercells, with Born charges found by perturbation theory with PBEsol+U, on the crystal as relaxed in that, with a U of 4.38 eV on Mo.", "The forces are those of the antiferromagnetic state that was calculated, at 0 K. Heat that the spins carry is left out, and so is their scattering of phonons. That scattering would lower the lattice's part, above all where the spins are disordered. In our test at 300 K, MnF₂, MnO and MnTe, and NiO and Fe₂O₃ with a U, came out at 0.7 to 1.4 times their measured conductivities, but Cr₂O₃ at 3.4 times.", "The strongest bonds set the cubic forces' share, which says little of a loosely held atom.", "The carriers' medians are weighted by the heat that each mode carries, and that of the free path needn't be the product of the other two. These medians follow whichever modes still carry the heat, so more scattering can raise them.", "Branches are counted from the lowest at each wavevector.", "The phonons' mesh has 686 wavevectors, and a listed mode's share of the heat is that of all its equivalent wavevectors together. The modes nearest Γ also stand for the longer waves that the mesh misses, so their shares, and those of the lowest frequencies, depend on the mesh.", "Tunnelling between branches is in the conductivity, and is left out of the shares of the heat and of the medians.", "The grains' walls are taken to scatter every phonon.", "An element's sites are numbered in the order in which the structure lists them.", "The heat capacity and the diffusivity too are the vibrations' alone.", "Wavevectors q are in the reciprocal axes of the conventional cell.", "The remaining notes are on the crystal's structure and ground state.", "The gap in r²SCAN+U may be too narrow, but a U on Mo or W can also open a gap in a crystal that is really a metal.", "r²SCAN+U can choose the wrong magnetic order, or give one to a crystal that really has none.", "A U can give moments to a compound with one d electron that really has none, as it does the metal SrVO₃, and VO₂, whose ions really pair."], "structure": {"cell": {"a": 6.411, "c": 6.196}, "sites": [["Ga", "4a", 0, 0, 0], ["Mo", "4a", 0, 0, 0.4819], ["O", "8b", 0, 0.1938, 0.2479], ["O", "8b", 0, 0.206, 0.7631]], "relaxed_in": "r²SCAN+U (U = 2.7 eV on Mo)", "starting_structure": "a calculated one from the Alexandria database"}, "values": {"conductivity_W_per_m_K": 12, "conductivity_by_axis_W_per_m_K": {"a": 12, "b": 12, "c": 12}, "isotopically_pure_conductivity_W_per_m_K": 12, "conductivity_in_100_nm_grains_W_per_m_K": 7.6, "frequency_below_which_heat_is_carried_in_100_nm_grains_cm-1": {"50%": 115, "90%": 283}, "percent_of_heat_by_the_lowest_three_branches_in_100_nm_grains": 62, "lattice_thermal_diffusivity_mm2_per_s": 4.2, "isochoric_heat_capacity_MJ_per_m3_K": 2.87, "heat_carriers": {"median_free_path_nm": 40, "median_speed_km_per_s": 3.7, "median_lifetime_ps": 9.3, "percent_of_heat_capacity_that_carries_half_the_heat": 0.95}, "frequency_below_which_heat_is_carried_cm-1": {"50%": 84, "90%": 225}, "percent_of_heat_by_frequency_cm-1": {"0 to 50": 28, "50 to 100": 33, "100 to 150": 16, "150 to 200": 10, "200 to 250": 5, "250 to 300": 4, "over 300": 5}, "percent_of_heat_by_branch": {"1": 34, "2": 24, "3": 18, "4": 3, "5": 3, "6": 3, "7 to 36": 16}, "modes_that_carry_the_most_heat": [{"branch": 1, "at": "q = (1/7, 0, 0)", "equivalent_wavevectors": 4, "frequency_cm-1": 23, "speed_km_per_s": 3.0, "lifetime_ps": 280, "percent_of_heat": 7.4}, {"branch": 2, "at": "q = (1/7, 0, 0)", "equivalent_wavevectors": 4, "frequency_cm-1": 32, "speed_km_per_s": 4.2, "lifetime_ps": 93, "percent_of_heat": 4.9}, {"branch": 1, "at": "q = (1/7, 0, 1/7)", "equivalent_wavevectors": 8, "frequency_cm-1": 40, "speed_km_per_s": 3.8, "lifetime_ps": 60, "percent_of_heat": 4.4}, {"branch": 3, "at": "q = (1/7, 0, 0)", "equivalent_wavevectors": 4, "frequency_cm-1": 61, "speed_km_per_s": 8.0, "lifetime_ps": 16, "percent_of_heat": 3.0}, {"branch": 3, "at": "q = (1/7, 0, 1/7)", "equivalent_wavevectors": 8, "frequency_cm-1": 85, "speed_km_per_s": 7.5, "lifetime_ps": 9.5, "percent_of_heat": 2.7}, {"branch": 1, "at": "q = (0, 0, 1/7)", "equivalent_wavevectors": 2, "frequency_cm-1": 34, "speed_km_per_s": 4.3, "lifetime_ps": 84, "percent_of_heat": 2.4}, {"branch": 2, "at": "q = (0, 0, 1/7)", "equivalent_wavevectors": 2, "frequency_cm-1": 34, "speed_km_per_s": 4.3, "lifetime_ps": 84, "percent_of_heat": 2.4}, {"branch": 2, "at": "q = (1/7, 0, 1/7)", "equivalent_wavevectors": 8, "frequency_cm-1": 46, "speed_km_per_s": 4.2, "lifetime_ps": 24, "percent_of_heat": 2.2}], "heat_capacity_weighted_anharmonic_linewidth_percent_of_frequency": 1.7, "cubic_forces_at_classical_thermal_displacements_percent_of_harmonic": 14, "four_phonon_percent_of_heat_carrying_phonons_scattering": 4, "tunnelling_percent_of_conductivity": 4}, "ground_state": {"method": "r²SCAN+U", "program": "dft", "energy_above_hull_meV_per_atom": 20, "magnetic_order": "antiferromagnetic"}, "notes_on_the_results": {"notes": ["The conductivity would be 4% higher without four-phonon scattering, and 2% higher in the relaxation-time approximation.", "Our own correction for the longest sound waves, which phono3py's mesh samples poorly, gives 15% of the conductivity.", "Tunnelling isn't calculated again for the mean values without four-phonon scattering, with one isotope of each element and in grains, but is held at 0.51 W/(m K).", "By the fitted force constants, the lowest optical mode at Γ is 143 cm⁻¹, moving the atoms mostly perpendicular to c, with 42% of its kinetic energy on Ga, 33% on Mo and 24% on O (15% on O2); and the lowest mode of the waves that double the cell, at the zone-boundary point q = (0, 0, 1), is 85 cm⁻¹, moving the atoms mostly perpendicular to c, with 50% of its kinetic energy on Mo and 41% on Ga.", "A separate calculation of its harmonic spectrum, by frozen waves, found no imaginary mode at its own wavevectors."]}, "run_times": {"this_property": ["Drawing of randomly displaced supercells: 2 s on 4 vCPUs (AMD EPYC).", "r²SCAN+U single point, 106 runs (spin-polarised): from 14 s (36 atoms, 12 k-points) to 36 s (60 atoms, 2×2×2 k-mesh) on 16 vCPUs (AMD EPYC), summing to 41 min.", "r²SCAN+U single point, 16 runs (36 atoms, spin-polarised): from 29 s (2×2×2 k-mesh) to 53 s (9 k-points) on 4 vCPUs (AMD EPYC), summing to 10 min.", "PBEsol+U single point, 5 runs (12 atoms, spin-polarised): from 7 s (45 k-points, light settings) to 26 s (7×7×7 k-mesh) on 4 vCPUs (AMD EPYC), summing to 62 s.", "PBEsol+U search for the lowest filling of the orbitals, 2 runs (12 atoms, 3×3×3 k-mesh, spin-polarised, light settings): 6 to 20 s each on 4 vCPUs (AMD EPYC).", "PBEsol+U relaxation (12 atoms, 72 k-points, spin-polarised, 7 steps): 23 s on 4 vCPUs (AMD EPYC).", "PBEsol+U single point with band energies (12 atoms, 7×7×7 k-mesh, bands at 98 k-points, spin-polarised): 15 s on 16 vCPUs (AMD EPYC).", "PBEsol+U single point with band energies (12 atoms, 7×7×7 k-mesh, bands at 19 k-points, spin-polarised): 29 s on 4 vCPUs (AMD EPYC).", "PBEsol+U DFPT permittivity and Born charges with their ground state (12 atoms, 5×5×5 k-mesh, 6×6×6 k-mesh for the field's response in a reduced basis, 8×8×8 k-mesh for the sum of the electric susceptibility, spin-polarised): 2.1 min on 16 vCPUs (AMD EPYC).", "phono3py and FourPhonon, phonon Boltzmann transport with three-phonon scattering and randomly sampled four-phonon processes, after a fit of force constants to given forces (12 atoms, 686 three-phonon q-points): 2.9 min on 16 vCPUs (Intel Xeon).", "Together these used 13 vCPU-hours."]}}